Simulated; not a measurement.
{"formula": "Na2Ag2MnCl6", "space_group": "C2/m", "property": "electric field gradients and quadrupole couplings", "method": {"name": "r²SCAN+U+rVV10 (U = 1.7 eV on Mn)", "program": "dft", "known_error": "In our tests on 74 crystals, none a known magnet or with a U, 83 quadrupole couplings lay typically 10% from the measured ones, but small ones can be far off, and in four salts with nearly degenerate d orbitals Fe's Mössbauer splittings were mostly 1.6 to 3 times too large."}, "notes": ["The gradients are for atoms at rest. Vzz is the tensor's principal value of largest size. A coupling is the size of eQVzz/h, for the isotope's tabulated quadrupole moment Q (Stone, IAEA, INDC(NDS)-0833, 2021). A site's number counts its element's sites in the structure's order.", "The gradients are those of the magnetic state, whose order, uneven filling of the orbitals or slight distortion can give a site a gradient or an asymmetry that the structure's symmetry forbids. Where it makes a site's atoms differ, the largest is given. An NQR line leaves out the hyperfine field of that order, which would split it.", "The remaining notes are on the crystal's structure and ground state.", "In our tests on five chlorides and bromides, the gap in r²SCAN with a U was up to 1.5 eV too narrow.", "r²SCAN+U+rVV10 can choose the wrong magnetic order, or give one to a crystal that really has none."], "caution": "Some of these results are doubtful; see the notes after them.", "structure": {"cell": {"a": 6.789, "b": 11.554, "c": 6.592, "beta": 109.94}, "sites": [["Na", "4g", 0, 0.3354, 0], ["Ag", "4h", 0, 0.1759, 0.5], ["Mn", "2a", 0, 0, 0], ["Cl", "4i", 0.2263, 0, 0.7676], ["Cl", "8j", 0.234, 0.1584, 0.2413]], "relaxed_in": "r²SCAN+U+rVV10 (U = 1.7 eV on Mn)", "starting_structure": "a calculated one from the Alexandria database"}, "values": {"sites": {"Na": {"Vzz_1e21_V_per_m2": 0.31, "asymmetry": 0.32, "isotope": "23Na", "quadrupole_coupling_size_MHz": 0.777, "highest_NQR_line_MHz": 0.395}, "Ag": {"Vzz_1e21_V_per_m2": -2.5, "asymmetry": 0.36}, "Mn": {"Vzz_1e21_V_per_m2": -1.99, "asymmetry": 0.01, "isotope": "55Mn", "quadrupole_coupling_size_MHz": 15.9, "highest_NQR_line_MHz": 4.77}, "Cl1": {"Vzz_1e21_V_per_m2": 1.62, "asymmetry": 0.93, "Vzz_axis": "towards a neighbouring Mn", "isotope": "35Cl", "quadrupole_coupling_size_MHz": 3.2, "highest_NQR_line_MHz": 1.82}, "Cl2": {"Vzz_1e21_V_per_m2": -6.59, "asymmetry": 0.82, "Vzz_axis": "towards a neighbouring Na", "isotope": "35Cl", "quadrupole_coupling_size_MHz": 13.0, "highest_NQR_line_MHz": 7.2}}}, "ground_state": {"method": "r²SCAN+U+rVV10", "program": "dft", "energy_above_hull_meV_per_atom": 22, "magnetic_order": "antiferromagnetic"}, "notes_on_the_results": {"notes": ["By Löwdin's projections, Cl1's p orbital along the axis of Vzz holds 1.87 electrons, and the two across it 1.90 each on average; Cl2's p orbital along the axis of Vzz holds 1.95 electrons, and the two across it 1.87 each on average. These counts move charge from anions to cations, so they compare only between sites with like neighbours, and to about 0.03 electron. In our tests an imbalance of under 0.2 electron followed the gradient poorly.", "Where the asymmetry is near 1, Vzz's sign and axis say little.", "The remaining notes are on the crystal's structure and ground state.", "The crystal's relaxation moved far from the starting structure."]}, "run_times": {"this_property": ["r²SCAN+U+rVV10 single point with electric field gradients (22 atoms, 96 k-points, spin-polarised): 46 s on 16 vCPUs (Intel Xeon).", "r²SCAN+U+rVV10 single point (22 atoms, 96 k-points, spin-polarised): 86 s on 16 vCPUs (Intel Xeon).", "Together these used 35 vCPU-minutes."]}}